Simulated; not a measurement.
{"material": "amorphous AlN on Ga₂AsP", "family": "amorphous insulators on silicon, germanium and other cubic channels", "design": {"channel": "Ga2AsP", "host": "Al", "guest": null, "share": 0.2, "nitrogen": 1}, "what": "one periodic stack of amorphous AlN and Ga₂AsP(001), with two interfaces", "formula": "Al89Ga48As20N97P20", "method": "A stack is periodic, with two abrupt interfaces on Ga₂AsP(001), and has no native oxide, interlayer, hydrogen or fixed charge. Both of the channel's faces end in Ga. The insulator has just enough extra anions to take the electrons of the faces' cut bonds. The channel is an unstrained, ordered cell of eight atoms, and not a random alloy. The insulator was melted and quenched between the faces by the learned potential PET-MAD, with every mass set to 25 u, under restraints that keep the channel whole, its back bonds free of anions, the anions apart and the film unpolarised. Then r²SCAN relaxed it for up to about eight steps at one k-point, with the channel's inner planes held, and lined up the two sides by the potentials at their atoms. The insulator's edges are medians over 6 cells of the glass alone, which PET-MAD quenched and r²SCAN relaxed. They are from PBE0 with 1/ε∞ of exact exchange, in one snapshot of PET-MAD's zero-point and 300 K vibrations. The channel's edges are HSE06's at r²SCAN's lattice, with the valence edge raised as spin–orbit coupling raises r²SCAN's. The code is our DFT code, but for the channel's lattice and spin–orbit shift and the glass's ε∞, which are VASP's.", "check_against_measurements": {"summary": "This method failed its check, against internal photoemission from one group on 12 channels and photoemission from seven groups on silicon. Between channels, a change in the insulator's conduction edge over the channel's valence edge was 0.68 eV off (root mean square), where 0.5 was allowed and predicting no change gives 0.70. A change of insulator was 0.69 eV off for electrons, against 0.64, and 0.87 for holes, against 0.92. Without silica, both were about twice as far off as predicting no change. Against internal photoemission, the conduction edges of insulators other than silica lay 0.5 eV too low on silicon, on average, and 0.5 eV too high on germanium. Barriers for holes were 0.7 eV too high on average, and Al₂O₃'s and HfO₂'s on silicon 0.9 to 2.3 eV too high. Nine of the alloy channels weren't compared, SiGe among them. The channel's gap, which the barrier for electrons subtracts, is unchecked, as are the density, the permittivity and the bonds.", "properties": {}}, "caveats": ["The potential feels no long-range field, and it sets where the ions near the interface end up, and so the interface's dipole. Melting eight pairs again in r²SCAN moved their mean barriers by up to 0.7 eV, and the standard errors leave that out.", "A stack has a gap if r²SCAN gives it over 0.3 eV at its one k-point. The others are averaged in, and the mean is unsound if they are the majority.", "By our own rule, a cell is partly crystallised if its cations' strongest Bragg peak is over half a perfect crystal's. Glassy ones have 0.15 to 0.4 of it, and some lie between.", "The hybrid's gaps of these glasses can miss those of real films by about 2 eV either way. Silica's is 9.9 eV against a measured 8.9 (Afanas'ev and Stesmans, 2000)."], "this_stack": {"electron_barrier_ev": -0.246, "hole_barrier_ev": 2.07, "r2scan_gap_at_one_k_point_ev": 1.448}, "mean_of_all_stacks": {"electron_barrier_ev": 0.539, "hole_barrier_ev": 1.284, "percent_with_a_gap": 90.0}, "partly_crystallised": false, "strongest_bragg_peak_of_the_cations": 0.165, "mean_atom_of_the_channel_faces": {"bonds_to_insulator_anions": 1.625, "bonds_to_insulator_cations": 0.375, "bonds_along_the_face": 0.0, "share_with_under_four_bonds": 0.375}, "largest_force_left_ev_angstrom": 0.13, "quench_ps": 13.8, "structure_from_learned_potential": {"lattice_angstrom": [[11.115, 0.0, 0.0], [0.0, 11.115, 0.0], [0.0, 0.0, 34.082]], "sites_fractional": [["Ga", 0.9841, 0.9486, 0.4123], ["Ga", 0.2732, 0.2505, 0.4114], ["Ga", 0.9727, 0.4795, 0.4077], ["Ga", 0.2944, 0.8027, 0.4125], ["Ga", 0.5285, 0.0117, 0.4071], ["Ga", 0.717, 0.2165, 0.3976], ["Ga", 0.5547, 0.533, 0.4119], ["Ga", 0.7453, 0.7655, 0.402], ["P", 0.1319, 0.3759, 0.3742], ["As", 0.3854, 0.1305, 0.3656], ["P", 0.137, 0.8784, 0.3696], ["As", 0.3917, 0.6371, 0.3731], ["P", 0.6313, 0.3839, 0.3666], ["As", 0.8938, 0.1239, 0.3711], ["P", 0.6236, 0.8822, 0.3616], ["As", 0.8842, 0.6304, 0.3655], ["Ga", 0.0093, 0.2531, 0.3279], ["Ga", 0.2495, 0.0069, 0.3267], ["Ga", 0.0154, 0.7541, 0.3265], ["Ga", 0.2534, 0.5094, 0.3305], ["Ga", 0.5079, 0.258, 0.3251], ["Ga", 0.7553, 0.007, 0.3267], ["Ga", 0.5043, 0.752, 0.3253], ["Ga", 0.7537, 0.5058, 0.3254], ["P", 0.125, 0.125, 0.2854], ["As", 0.375, 0.375, 0.2854], ["P", 0.125, 0.625, 0.2854], ["As", 0.375, 0.875, 0.2854], ["P", 0.625, 0.125, 0.2854], ["As", 0.875, 0.375, 0.2854], ["P", 0.625, 0.625, 0.2854], ["As", 0.875, 0.875, 0.2854], ["Ga", 0.0044, 0.0, 0.2446], ["Ga", 0.2456, 0.25, 0.2446], ["Ga", 0.0044, 0.5, 0.2446], ["Ga", 0.2456, 0.75, 0.2446], ["Ga", 0.5044, 0.0, 0.2446], ["Ga", 0.7456, 0.25, 0.2446], ["Ga", 0.5044, 0.5, 0.2446], ["Ga", 0.7456, 0.75, 0.2446], ["P", 0.125, 0.375, 0.2038], ["As", 0.375, 0.125, 0.2038], ["P", 0.125, 0.875, 0.2038], ["As", 0.375, 0.625, 0.2038], ["P", 0.625, 0.375, 0.2038], ["As", 0.875, 0.125, 0.2038], ["P", 0.625, 0.875, 0.2038], ["As", 0.875, 0.625, 0.2038], ["Ga", 0.0044, 0.25, 0.1631], ["Ga", 0.2456, 0.0, 0.1631], ["Ga", 0.0044, 0.75, 0.1631], ["Ga", 0.2456, 0.5, 0.1631], ["Ga", 0.5044, 0.25, 0.1631], ["Ga", 0.7456, 0.0, 0.1631], ["Ga", 0.5044, 0.75, 0.1631], ["Ga", 0.7456, 0.5, 0.1631], ["P", 0.125, 0.125, 0.1223], ["As", 0.375, 0.375, 0.1223], ["P", 0.125, 0.625, 0.1223], ["As", 0.375, 0.875, 0.1223], ["P", 0.625, 0.125, 0.1223], ["As", 0.875, 0.375, 0.1223], ["P", 0.625, 0.625, 0.1223], ["As", 0.875, 0.875, 0.1223], ["Ga", 0.0024, 0.0084, 0.0792], ["Ga", 0.2426, 0.2525, 0.0813], ["Ga", 0.003, 0.5002, 0.0803], ["Ga", 0.2482, 0.75, 0.0825], ["Ga", 0.506, 0.0057, 0.0796], ["Ga", 0.7462, 0.2535, 0.0771], ["Ga", 0.5112, 0.4953, 0.0806], ["Ga", 0.7446, 0.7494, 0.0816], ["P", 0.1285, 0.3823, 0.0358], ["As", 0.3817, 0.1486, 0.0404], ["P", 0.1428, 0.8871, 0.0424], ["As", 0.3842, 0.6289, 0.0428], ["P", 0.6332, 0.3892, 0.0344], ["As", 0.8736, 0.1285, 0.0317], ["P", 0.6295, 0.874, 0.0407], ["As", 0.8755, 0.6259, 0.0386], ["Ga", 0.002, 0.2703, 0.9923], ["Ga", 0.2798, 0.0045, 0.0003], ["Ga", 0.991, 0.7868, 0.0109], ["Ga", 0.2601, 0.5162, 0.9994], ["Ga", 0.4966, 0.2809, 0.9911], ["Ga", 0.7737, 0.9494, 0.9936], ["Ga", 0.4965, 0.7576, 0.9971], ["Ga", 0.7305, 0.5519, 0.9888], ["Al", 0.1883, 0.9777, 0.6459], ["N", 0.7522, 0.0309, 0.7686], ["N", 0.7238, 0.2735, 0.5056], ["N", 0.6309, 0.1275, 0.433], ["N", 0.6084, 0.7881, 0.8738], ["N", 0.8503, 0.9613, 0.6644], ["N", 0.4266, 0.0049, 0.8234], ["N", 0.0305, 0.957, 0.468], ["Al", 0.5508, 0.2583, 0.916], ["Al", 0.7683, 0.0511, 0.9093], ["Al", 0.6619, 0.1248, 0.4858], ["N", 0.5827, 0.9987, 0.6548], ["N", 0.4219, 0.965, 0.9047], ["Al", 0.5079, 0.3437, 0.631], ["N", 0.4631, 0.1018, 0.74], ["Al", 0.1415, 0.5627, 0.801], ["N", 0.9687, 0.9757, 0.8168], ["N", 0.9168, 0.5968, 0.5734], ["N", 0.9487, 0.4718, 0.6413], ["Al", 0.5278, 0.6606, 0.8561], ["Al", 0.5317, 0.9401, 0.8638], ["N", 0.7974, 0.7428, 0.8012], ["Al", 0.5408, 0.4624, 0.7076], ["Al", 0.2618, 0.278, 0.8596], ["N", 0.1855, 0.5959, 0.6123], ["N", 0.466, 0.3702, 0.5293], ["N", 0.4805, 0.5445, 0.8869], ["Al", 0.7219, 0.2525, 0.5645], ["Al", 0.0956, 0.3618, 0.7438], ["N", 0.0139, 0.2568, 0.4854], ["Al", 0.2762, 0.3468, 0.6862], ["Al", 0.202, 0.4299, 0.6015], ["N", 0.3495, 0.9597, 0.6645], ["N", 0.1745, 0.3138, 0.6419], ["N", 0.3535, 0.6498, 0.5483], ["Al", 0.019, 0.6176, 0.6196], ["N", 0.9726, 0.1268, 0.7375], ["N", 0.2229, 0.2503, 0.7299], ["Al", 0.3648, 0.1187, 0.9198], ["Al", 0.4639, 0.1744, 0.8322], ["Al", 0.222, 0.7231, 0.5762], ["N", 0.621, 0.5919, 0.7316], ["Al", 0.8724, 0.8122, 0.6353], ["Al", 0.6057, 0.4055, 0.4995], ["N", 0.9462, 0.3654, 0.718], ["Al", 0.8685, 0.3269, 0.4812], ["N", 0.8859, 0.2073, 0.8283], ["Al", 0.2587, 0.5664, 0.7187], ["N", 0.1109, 0.9689, 0.6933], ["Al", 0.3662, 0.3926, 0.4832], ["Al", 0.9433, 0.4338, 0.5835], ["Al", 0.5837, 0.6422, 0.4817], ["Al", 0.6472, 0.343, 0.7763], ["N", 0.2885, 0.5768, 0.7747], ["N", 0.7821, 0.1044, 0.589], ["Al", 0.3744, 0.0791, 0.4774], ["N", 0.2895, 0.9608, 0.51], ["Al", 0.9479, 0.9875, 0.7086], ["Al", 0.7264, 0.1636, 0.8445], ["N", 0.9447, 0.0315, 0.9062], ["N", 0.3758, 0.4927, 0.6888], ["N", 0.216, 0.4153, 0.8841], ["N", 0.2146, 0.8861, 0.5955], ["N", 0.7706, 0.4487, 0.7949], ["N", 0.0025, 0.2805, 0.9372], ["N", 0.2227, 0.4717, 0.4942], ["Al", 0.2824, 0.9009, 0.9311], ["N", 0.6985, 0.2599, 0.7326], ["Al", 0.4663, 0.8887, 0.6307], ["N", 0.7537, 0.4884, 0.9359], ["Al", 0.1137, 0.3643, 0.5099], ["Al", 0.5798, 0.5276, 0.9306], ["N", 0.6227, 0.4506, 0.6554], ["N", 0.608, 0.2158, 0.81], ["Al", 0.0715, 0.897, 0.7873], ["N", 0.1204, 0.7399, 0.5317], ["N", 0.5322, 0.7884, 0.5051], ["N", 0.0668, 0.0764, 0.6192], ["N", 0.8438, 0.7579, 0.8982], ["Al", 0.3947, 0.9755, 0.7702], ["Al", 0.2541, 0.0714, 0.8239], ["N", 0.8685, 0.2433, 0.6574], ["N", 0.14, 0.8175, 0.9246], ["Al", 0.3891, 0.846, 0.4824], ["N", 0.5688, 0.2276, 0.592], ["Al", 0.9421, 0.7125, 0.7711], ["N", 0.9079, 0.8664, 0.9742], ["N", 0.1549, 0.1365, 0.8664], ["N", 0.4127, 0.2366, 0.6627], ["Al", 0.4551, 0.214, 0.5506], ["N", 0.0308, 0.4421, 0.7907], ["Al", 0.3454, 0.5783, 0.6413], ["Al", 0.078, 0.8043, 0.6993], ["N", 0.103, 0.7245, 0.7923], ["Al", 0.1511, 0.6587, 0.9345], ["Al", 0.8532, 0.8804, 0.4765], ["Al", 0.8062, 0.5995, 0.472], ["N", 0.3183, 0.2264, 0.8094], ["N", 0.6952, 0.5426, 0.5102], ["Al", 0.4404, 0.5222, 0.7833], ["Al", 0.6006, 0.6341, 0.6361], ["Al", 0.7401, 0.5524, 0.5625], ["Al", 0.6906, 0.7848, 0.9251], ["Al", 0.7655, 0.8304, 0.8525], ["N", 0.0218, 0.567, 0.9339], ["N", 0.1333, 0.4773, 0.7048], ["N", 0.9612, 0.8535, 0.7423], ["N", 0.4885, 0.3917, 0.9462], ["Al", 0.703, 0.6009, 0.7895], ["N", 0.7163, 0.2228, 0.9005], ["N", 0.2131, 0.9885, 0.7756], ["Al", 0.9907, 0.0861, 0.8546], ["N", 0.7038, 0.0003, 0.8602], ["Al", 0.4934, 0.7393, 0.5571], ["Al", 0.1543, 0.8623, 0.4931], ["N", 0.2598, 0.7515, 0.4652], ["N", 0.0198, 0.0631, 0.5446], ["Al", 0.0612, 0.9448, 0.582], ["N", 0.6785, 0.8238, 0.7271], ["Al", 0.8524, 0.9992, 0.5539], ["Al", 0.4543, 0.0846, 0.6846], ["Al", 0.0641, 0.4263, 0.9081], ["Al", 0.8797, 0.5862, 0.9083], ["Al", 0.8287, 0.3446, 0.914], ["N", 0.8848, 0.6096, 0.7312], ["Al", 0.9719, 0.8645, 0.9234], ["N", 0.6734, 0.6478, 0.4353], ["N", 0.086, 0.3516, 0.5655], ["N", 0.4176, 0.2284, 0.882], ["N", 0.4883, 0.907, 0.576], ["Al", 0.697, 0.8994, 0.6786], ["N", 0.445, 0.7219, 0.6493], ["N", 0.2991, 0.1508, 0.5747], ["Al", 0.0161, 0.3365, 0.666], ["N", 0.915, 0.4377, 0.8772], ["N", 0.6139, 0.6722, 0.9622], ["Al", 0.3731, 0.2485, 0.7589], ["Al", 0.3012, 0.2186, 0.6239], ["Al", 0.444, 0.5071, 0.5627], ["N", 0.8356, 0.8854, 0.4242], ["Al", 0.5175, 0.9821, 0.9513], ["Al", 0.7828, 0.3879, 0.6406], ["Al", 0.8484, 0.2335, 0.7137], ["Al", 0.6322, 0.087, 0.6125], ["N", 0.5864, 0.6127, 0.5813], ["Al", 0.9883, 0.555, 0.6911], ["N", 0.3774, 0.437, 0.6069], ["Al", 0.3562, 0.8117, 0.6933], ["Al", 0.7428, 0.678, 0.7067], ["N", 0.7258, 0.7364, 0.6534], ["Al", 0.9535, 0.7263, 0.5416], ["Al", 0.1081, 0.1769, 0.5763], ["N", 0.4987, 0.4879, 0.4628], ["N", 0.6818, 0.9482, 0.945], ["Al", 0.7824, 0.8767, 0.7654], ["N", 0.4993, 0.1473, 0.9548], ["N", 0.9159, 0.8585, 0.5813], ["N", 0.7487, 0.9847, 0.5099], ["N", 0.8847, 0.4633, 0.4529], ["Al", 0.5844, 0.9409, 0.5267], ["Al", 0.9054, 0.3762, 0.8281], ["N", 0.4858, 0.386, 0.7575], ["N", 0.2817, 0.572, 0.9503], ["N", 0.8713, 0.7311, 0.4959], ["N", 0.409, 0.8208, 0.7479], ["Al", 0.2346, 0.6326, 0.5044], ["N", 0.2213, 0.728, 0.7104], ["N", 0.9938, 0.7187, 0.6608], ["Al", 0.6281, 0.1289, 0.7586], ["Al", 0.5518, 0.7373, 0.7514], ["Al", 0.0844, 0.1254, 0.9214], ["Al", 0.8878, 0.4617, 0.7564], ["Al", 0.2591, 0.7462, 0.7645], ["Al", 0.8968, 0.0979, 0.6331], ["N", 0.4046, 0.9462, 0.4388], ["Al", 0.323, 0.9804, 0.563], ["N", 0.7825, 0.3926, 0.5841], ["N", 0.3952, 0.8863, 0.9771], ["N", 0.224, 0.0664, 0.9476], ["Al", 0.8943, 0.0938, 0.7861], ["N", 0.3223, 0.2361, 0.463], ["Al", 0.3538, 0.4707, 0.913], ["N", 0.5122, 0.0938, 0.5124], ["Al", 0.0322, 0.0991, 0.4937], ["Al", 0.1441, 0.0918, 0.733], ["N", 0.542, 0.6399, 0.8026]]}, "structure_after_r2scan": {"lattice_angstrom": [[11.115, 0.0, 0.0], [0.0, 11.115, 0.0], [0.0, 0.0, 34.082]], "sites_fractional": [["Ga", 0.9693, 0.9378, 0.4129], ["Ga", 0.2608, 0.2409, 0.412], ["Ga", 0.9625, 0.469, 0.4095], ["Ga", 0.2833, 0.7971, 0.4128], ["Ga", 0.5129, 0.0021, 0.4075], ["Ga", 0.7065, 0.2046, 0.3993], ["Ga", 0.5416, 0.5208, 0.4125], ["Ga", 0.732, 0.7538, 0.4029], ["P", 0.1239, 0.3698, 0.3754], ["As", 0.3768, 0.1244, 0.366], ["P", 0.1272, 0.8721, 0.3702], ["As", 0.385, 0.6334, 0.3736], ["P", 0.6248, 0.3747, 0.3677], ["As", 0.886, 0.1175, 0.3722], ["P", 0.6149, 0.8751, 0.3625], ["As", 0.876, 0.6224, 0.3671], ["Ga", 0.0032, 0.2475, 0.3283], ["Ga", 0.2422, 1.0, 0.3268], ["Ga", 0.0081, 0.7466, 0.327], ["Ga", 0.2491, 0.506, 0.3307], ["Ga", 0.5023, 0.2519, 0.3254], ["Ga", 0.7472, 0.0004, 0.3273], ["Ga", 0.4992, 0.7466, 0.325], ["Ga", 0.747, 0.4985, 0.326], ["P", 0.125, 0.125, 0.2854], ["As", 0.375, 0.375, 0.2854], ["P", 0.125, 0.625, 0.2854], ["As", 0.375, 0.875, 0.2854], ["P", 0.625, 0.125, 0.2854], ["As", 0.875, 0.375, 0.2854], ["P", 0.625, 0.625, 0.2854], ["As", 0.875, 0.875, 0.2854], ["Ga", 0.0044, 0.0, 0.2446], ["Ga", 0.2456, 0.25, 0.2446], ["Ga", 0.0044, 0.5, 0.2446], ["Ga", 0.2456, 0.75, 0.2446], ["Ga", 0.5044, 0.0, 0.2446], ["Ga", 0.7456, 0.25, 0.2446], ["Ga", 0.5044, 0.5, 0.2446], ["Ga", 0.7456, 0.75, 0.2446], ["P", 0.125, 0.375, 0.2038], ["As", 0.375, 0.125, 0.2038], ["P", 0.125, 0.875, 0.2038], ["As", 0.375, 0.625, 0.2038], ["P", 0.625, 0.375, 0.2038], ["As", 0.875, 0.125, 0.2038], ["P", 0.625, 0.875, 0.2038], ["As", 0.875, 0.625, 0.2038], ["Ga", 0.0044, 0.25, 0.1631], ["Ga", 0.2456, 0.0, 0.1631], ["Ga", 0.0044, 0.75, 0.1631], ["Ga", 0.2456, 0.5, 0.1631], ["Ga", 0.5044, 0.25, 0.1631], ["Ga", 0.7456, 0.0, 0.1631], ["Ga", 0.5044, 0.75, 0.1631], ["Ga", 0.7456, 0.5, 0.1631], ["P", 0.125, 0.125, 0.1223], ["As", 0.375, 0.375, 0.1223], ["P", 0.125, 0.625, 0.1223], ["As", 0.375, 0.875, 0.1223], ["P", 0.625, 0.125, 0.1223], ["As", 0.875, 0.375, 0.1223], ["P", 0.625, 0.625, 0.1223], ["As", 0.875, 0.875, 0.1223], ["Ga", 0.001, 0.007, 0.0794], ["Ga", 0.242, 0.2514, 0.0815], ["Ga", 0.0036, 0.4979, 0.0802], ["Ga", 0.2478, 0.7484, 0.0827], ["Ga", 0.5065, 0.0039, 0.08], ["Ga", 0.7466, 0.2509, 0.0771], ["Ga", 0.5117, 0.4931, 0.0808], ["Ga", 0.7454, 0.7467, 0.0816], ["P", 0.1256, 0.3765, 0.0357], ["As", 0.3775, 0.1416, 0.0409], ["P", 0.1385, 0.8822, 0.0427], ["As", 0.3803, 0.623, 0.0433], ["P", 0.6295, 0.3824, 0.0346], ["As", 0.8684, 0.1201, 0.0314], ["P", 0.6245, 0.8674, 0.041], ["As", 0.872, 0.6196, 0.0384], ["Ga", 0.9971, 0.2618, 0.9929], ["Ga", 0.273, 0.9961, 0.0012], ["Ga", 0.9891, 0.779, 0.0105], ["Ga", 0.2562, 0.5099, 0.9998], ["Ga", 0.4892, 0.2698, 0.9921], ["Ga", 0.7675, 0.9371, 0.9936], ["Ga", 0.49, 0.749, 0.9978], ["Ga", 0.7238, 0.541, 0.9896], ["Al", 0.1695, 0.9614, 0.6469], ["N", 0.737, 0.0146, 0.7681], ["N", 0.7069, 0.2597, 0.507], ["N", 0.6158, 0.1166, 0.4341], ["N", 0.597, 0.7746, 0.8744], ["N", 0.8316, 0.9463, 0.6653], ["N", 0.4095, 0.9886, 0.8243], ["N", 0.0154, 0.942, 0.4693], ["Al", 0.5393, 0.2467, 0.9165], ["Al", 0.7565, 0.0379, 0.9095], ["Al", 0.6447, 0.111, 0.4867], ["N", 0.5637, 0.9841, 0.6557], ["N", 0.4128, 0.9516, 0.906], ["Al", 0.4891, 0.3292, 0.632], ["N", 0.446, 0.0867, 0.741], ["Al", 0.1219, 0.5479, 0.8014], ["N", 0.9531, 0.9625, 0.8178], ["N", 0.8982, 0.5824, 0.5747], ["N", 0.9309, 0.4567, 0.6421], ["Al", 0.5172, 0.6467, 0.8569], ["Al", 0.5186, 0.9255, 0.8646], ["N", 0.7793, 0.728, 0.8013], ["Al", 0.5216, 0.449, 0.7088], ["Al", 0.2509, 0.2637, 0.8611], ["N", 0.1676, 0.5808, 0.6133], ["N", 0.4488, 0.3558, 0.5304], ["N", 0.4724, 0.5298, 0.8875], ["Al", 0.7041, 0.2382, 0.5654], ["Al", 0.0769, 0.3478, 0.7445], ["N", 0.9958, 0.2422, 0.487], ["Al", 0.255, 0.3351, 0.6876], ["Al", 0.1838, 0.4148, 0.6023], ["N", 0.3303, 0.9448, 0.6654], ["N", 0.1563, 0.2998, 0.643], ["N", 0.3355, 0.6344, 0.5492], ["Al", 0.001, 0.6021, 0.6204], ["N", 0.9551, 0.1119, 0.7381], ["N", 0.2044, 0.236, 0.7311], ["Al", 0.3566, 0.1054, 0.9208], ["Al", 0.4487, 0.1574, 0.8329], ["Al", 0.2039, 0.7074, 0.5768], ["N", 0.6033, 0.5773, 0.7326], ["Al", 0.8541, 0.797, 0.6362], ["Al", 0.5882, 0.3914, 0.5001], ["N", 0.9287, 0.3509, 0.7182], ["Al", 0.8511, 0.3137, 0.4821], ["N", 0.8702, 0.1932, 0.8284], ["Al", 0.2402, 0.5525, 0.7198], ["N", 0.0917, 0.9533, 0.6942], ["Al", 0.3496, 0.3788, 0.4842], ["Al", 0.9248, 0.4191, 0.5846], ["Al", 0.5668, 0.6276, 0.4823], ["Al", 0.6296, 0.3275, 0.7772], ["N", 0.2698, 0.5621, 0.7758], ["N", 0.7642, 0.0898, 0.5903], ["Al", 0.3577, 0.0641, 0.4782], ["N", 0.2727, 0.9457, 0.511], ["Al", 0.9284, 0.9724, 0.7096], ["Al", 0.7117, 0.1505, 0.8454], ["N", 0.9326, 0.0201, 0.9066], ["N", 0.3571, 0.4791, 0.69], ["N", 0.2067, 0.4018, 0.8855], ["N", 0.1951, 0.8705, 0.5966], ["N", 0.7525, 0.4338, 0.7957], ["N", 0.9934, 0.268, 0.9377], ["N", 0.2062, 0.4573, 0.4957], ["Al", 0.2741, 0.8886, 0.9324], ["N", 0.682, 0.2448, 0.7336], ["Al", 0.4481, 0.874, 0.6317], ["N", 0.7446, 0.4758, 0.9366], ["Al", 0.0954, 0.351, 0.5106], ["Al", 0.5708, 0.515, 0.9318], ["N", 0.604, 0.437, 0.6564], ["N", 0.5924, 0.1989, 0.8104], ["Al", 0.0532, 0.882, 0.7881], ["N", 0.1033, 0.7241, 0.5324], ["N", 0.5147, 0.7741, 0.5063], ["N", 0.0496, 0.0613, 0.6204], ["N", 0.8336, 0.7453, 0.8984], ["Al", 0.3771, 0.9601, 0.7711], ["Al", 0.2372, 0.0583, 0.8247], ["N", 0.85, 0.2279, 0.658], ["N", 0.1312, 0.806, 0.9243], ["Al", 0.3727, 0.8318, 0.483], ["N", 0.5513, 0.2135, 0.5934], ["Al", 0.9235, 0.6965, 0.7716], ["N", 0.9017, 0.8561, 0.9743], ["N", 0.1404, 0.1241, 0.8668], ["N", 0.3933, 0.2222, 0.6637], ["Al", 0.4379, 0.1989, 0.5516], ["N", 0.0122, 0.4275, 0.7909], ["Al", 0.3265, 0.564, 0.6422], ["Al", 0.0583, 0.7891, 0.7003], ["N", 0.084, 0.7098, 0.7931], ["Al", 0.1422, 0.6469, 0.934], ["Al", 0.8364, 0.8669, 0.4773], ["Al", 0.7895, 0.5875, 0.4729], ["N", 0.3036, 0.2121, 0.8105], ["N", 0.6779, 0.5281, 0.5111], ["Al", 0.4212, 0.5066, 0.7852], ["Al", 0.5817, 0.6203, 0.6368], ["Al", 0.7221, 0.5377, 0.5633], ["Al", 0.6805, 0.7715, 0.9256], ["Al", 0.7528, 0.8168, 0.8527], ["N", 0.0132, 0.5548, 0.934], ["N", 0.1168, 0.4622, 0.7056], ["N", 0.9423, 0.8381, 0.7431], ["N", 0.4775, 0.3803, 0.9473], ["Al", 0.6841, 0.5856, 0.7893], ["N", 0.7044, 0.2099, 0.9009], ["N", 0.1953, 0.975, 0.7764], ["Al", 0.9761, 0.0742, 0.8552], ["N", 0.6904, 0.9865, 0.8606], ["Al", 0.4749, 0.7242, 0.5577], ["Al", 0.1383, 0.8471, 0.4936], ["N", 0.2441, 0.7379, 0.4655], ["N", 1.0, 0.0489, 0.5459], ["Al", 0.0425, 0.9302, 0.5829], ["N", 0.6591, 0.8082, 0.7275], ["Al", 0.8333, 0.9843, 0.555], ["Al", 0.4353, 0.0701, 0.6856], ["Al", 0.0537, 0.4123, 0.9086], ["Al", 0.8702, 0.5735, 0.9088], ["Al", 0.8176, 0.3313, 0.9146], ["N", 0.866, 0.5941, 0.7314], ["Al", 0.9618, 0.8529, 0.9232], ["N", 0.6584, 0.6359, 0.4365], ["N", 0.0676, 0.3368, 0.5665], ["N", 0.4065, 0.2134, 0.8826], ["N", 0.4679, 0.8908, 0.5769], ["Al", 0.6782, 0.8844, 0.6793], ["N", 0.4264, 0.7078, 0.6505], ["N", 0.2812, 0.1361, 0.576], ["Al", 0.9973, 0.3203, 0.6663], ["N", 0.9043, 0.4246, 0.8776], ["N", 0.6059, 0.66, 0.9633], ["Al", 0.3567, 0.2333, 0.7599], ["Al", 0.2817, 0.2029, 0.6254], ["Al", 0.4256, 0.4922, 0.5637], ["N", 0.8207, 0.8753, 0.4252], ["Al", 0.5089, 0.9702, 0.9521], ["Al", 0.7643, 0.3729, 0.6415], ["Al", 0.8313, 0.2181, 0.7144], ["Al", 0.6163, 0.0751, 0.6147], ["N", 0.5679, 0.598, 0.5822], ["Al", 0.9701, 0.5383, 0.6918], ["N", 0.359, 0.4233, 0.6081], ["Al", 0.3371, 0.797, 0.6944], ["Al", 0.7237, 0.6624, 0.7072], ["N", 0.7072, 0.7223, 0.6541], ["Al", 0.936, 0.712, 0.5427], ["Al", 0.0887, 0.162, 0.5772], ["N", 0.482, 0.4742, 0.4635], ["N", 0.6725, 0.9346, 0.9454], ["Al", 0.7649, 0.86, 0.7651], ["N", 0.4914, 0.1355, 0.9557], ["N", 0.8977, 0.844, 0.5825], ["N", 0.7302, 0.9701, 0.5112], ["N", 0.8719, 0.4517, 0.4548], ["Al", 0.5661, 0.9267, 0.5277], ["Al", 0.889, 0.3625, 0.8286], ["N", 0.4682, 0.372, 0.7586], ["N", 0.2753, 0.5659, 0.9505], ["N", 0.8526, 0.7184, 0.4976], ["N", 0.3901, 0.8053, 0.7489], ["Al", 0.2182, 0.6187, 0.5047], ["N", 0.2019, 0.7139, 0.7116], ["N", 0.9753, 0.7031, 0.6617], ["Al", 0.6121, 0.1131, 0.7594], ["Al", 0.5335, 0.7223, 0.7523], ["Al", 0.0743, 0.1124, 0.9218], ["Al", 0.8683, 0.4456, 0.7567], ["Al", 0.2404, 0.7314, 0.7656], ["Al", 0.8791, 0.0823, 0.6339], ["N", 0.3901, 0.9329, 0.4398], ["Al", 0.3039, 0.9646, 0.5641], ["N", 0.764, 0.3785, 0.5852], ["N", 0.3863, 0.877, 0.9786], ["N", 0.2152, 0.0546, 0.9483], ["Al", 0.8774, 0.0786, 0.7867], ["N", 0.3056, 0.2216, 0.4642], ["Al", 0.3443, 0.4594, 0.9142], ["N", 0.4953, 0.0791, 0.5138], ["Al", 0.0149, 0.084, 0.4947], ["Al", 0.126, 0.077, 0.734], ["N", 0.5236, 0.6264, 0.8032]]}, "definitions": "The barrier for holes is the channel's valence edge less the insulator's, and that for electrons is the insulator's conduction edge less the channel's. By our own rule, the glass's valence edge passes over one filled level for every 20 anions, which in oxides usually puts it 0.2 to 0.7 eV under the highest, and with nitrogen can put it further. Its conduction edge passes over up to as many empty levels that are spread over fewer than ten atoms.", "run_times": ["r²SCAN and HSE06 on the channel's crystal in our DFT code (8 atoms): 49 s on 16 vCPUs (AMD EPYC).", "melt, quench and vibrations of the glass with PET-MAD, 6 runs (142 atoms): 3,089 to 3,964 s each on 4 vCPUs (AMD EPYC).", "r²SCAN relaxation of the glass in our DFT code, 6 runs (142 atoms): 77 to 174 s each on 16 vCPUs (AMD EPYC, Intel Xeon).", "levels of the glass in our DFT code, once with HSE06 and twice with dielectric-dependent PBE0, 6 runs (142 atoms): 147 to 551 s each on 16 vCPUs (AMD EPYC, Intel Xeon).", "melt and quench of the insulator on the channel with PET-MAD, 10 runs (274 atoms): 700 to 1,284 s each on 16 vCPUs (AMD EPYC, Intel Xeon).", "r²SCAN relaxation of the stack in our DFT code, 10 runs (274 atoms): 188 to 434 s each on 16 vCPUs (AMD EPYC, Intel Xeon)."]}